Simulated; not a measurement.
{"formula": "TiAl3", "space_group": "I4/mmm", "property": "barrier to an atom's migration", "of": {"atom": "Al", "mechanism": "interstitial", "path": "the easiest that leads in all three directions"}, "method": {"name": "r²SCAN in a supercell, on paths from nudged elastic bands in the learned potential PET-MAD", "program": "The DFT code, with UPET 0.3.1 and ASE 3.30 for the paths"}, "notes": ["The barrier is the least energy, above the lowest form of one isolated interstitial, at which the hops that were found join into one network in three directions. The energy to make the interstitial, its binding to other defects, and zero-point motion are left out.", "The supercell has 64 atoms and repeats every 10.8 Å, with the crystal's lattice held. The interstitial is neutral, since the crystal is a metal.", "The potential's own values, the hops' lengths and the size corrections come from structures that the learned potential PET-MAD relaxed and DFT didn't. The potential was trained on r²SCAN.", "Each energy has its own size correction, for the strain between the defect and its periodic copies, which the potential finds in a cell of 320 atoms.", "An element's sites are numbered in the order in which the structure lists them.", "Fixed settings of the search for hops, unless a run says otherwise: BFGS relaxes the defect's forms to 0.015 eV/Å or for 150 steps, whichever comes first. A band starts with 5 to 9 images between its ends, and has springs of 1 eV/Å² and the improved tangent. FIRE moves it to 0.3 eV/Å or for 25 steps, and then, with its top image climbing and looser limits for the others, to 0.04 eV/Å or for 80 steps. A band that passes a resting place is split there. A top image that hasn't settled is then moved on its own, by BFGS. A hop is given up if its ends relax to other places, if over 0.12 eV/Å is left on its top image, or if an atom jumps over 2.2 Å between images. In a larger cell BFGS relaxes each form and saddle to 0.01 eV/Å or for 110 steps, with a saddle kept from moving along its band. Any band still running 120 minutes into the search is stopped, and so is any relaxation at 180 minutes.", "Fixed settings of DFT's correction of a hop: it takes up to 10 quasi-Newton steps, which start from the potential's force constants and move no atom over 0.2 Å. They end once the next is predicted to change the energy by under 0.02 eV, or 0.06 after the last that is allowed, and that change is added. A saddle whose first forces reach 0.15 eV/Å (rms) is also tested by a step off it, if any step is left."], "caution": "The crystal's structure or ground state is in some doubt; see the notes after the results.", "structure": {"cell": {"a": 3.824, "c": 8.562}, "sites": [["Ti", "2a", 0, 0, 0], ["Al", "2b", 0, 0, 0.5], ["Al", "4d", 0, 0.5, 0.25]], "relaxed_in": "r²SCAN", "starting_structure": "a calculated one from the Materials Project"}, "values": {"barrier_in_all_three_directions_eV": 1.66, "hops_calculated_in_DFT": [{"between": "two like forms of the interstitial", "atoms_move_by_Å": [2.15, 2.15, 1.16, 1.15], "saddle_above_the_lowest_form_eV": 1.66}], "neighbours_of_the_atom_that_moves_farthest": {"at_the_limiting_saddle": "5 Al at 2.33 to 2.69 Å and 3 Ti at 2.63 to 2.85 Å", "nearest_other_atom_there": "Ti at 3.42 Å"}, "size_correction_in_the_barrier_eV": -0.04, "by_the_learned_potential_alone": {"barrier_in_all_three_directions_eV": 1.66, "energies_along_the_limiting_hop_without_size_correction_eV": [0.0, 0.47, 1.3, 1.7, 1.28, 0.43, 0.0], "limiting_hop_bows_by_Å": 0.0}}, "ground_state": {"method": "r²SCAN", "program": "dft", "energy_above_hull_meV_per_atom": 9, "magnetic_order": "none"}, "notes_on_the_results": {"notes": ["As the potential relaxes it, without DFT, the interstitial is a pair of Al atoms 2.32 Å apart, in place of one on a site of Al1.", "For the interstitial, DFT's energy is that of a structure which the potential relaxed and DFT didn't, since DFT's forces on it were already small.", "On the potential's interstitial and saddle, r²SCAN found forces of 0.08 eV/Å (rms). Relaxing the saddle in r²SCAN moved atoms by up to 0.05 Å. That took 1 step for the saddle.", "The easiest path, which crosses the crystal in the ab plane, takes 1.13 eV, by a calculation that rests partly on structures which only the potential relaxed.", "In the supercell the potential has 1.32 eV for the saddle that limits its own easiest path, and on the same structures, with no atom moved, a second potential, PET-OMat, has 1.21 eV.", "The search follows a limited number of forms and hops, and can miss a lower path. Of 3 candidate hops, all were followed to a saddle, and 1 of those proved to be several hops in a row.", "The remaining notes are on the crystal's structure and ground state.", "The crystal lies 9 meV per atom above another structure of this formula, in space group I4/mmm too but with its atoms arranged differently."]}, "run_times": {"this_property": ["The learned potential PET-MAD, relaxations and nudged elastic bands for an interstitial's hops (65 atoms, at least 3 paths, minima and saddles relaxed again with 321 atoms): 4.2 min on 16 vCPUs (Intel Xeon).", "The learned potential PET-MAD, finite-difference Hessian to precondition DFT's steps, 2 runs (65 atoms): 40 to 45 s each on 4 vCPUs (Intel Xeon).", "r²SCAN single point, 3 runs (65 atoms, 75 k-points): 13 to 61 s each on 16 vCPUs (AMD EPYC), summing to 2.2 min.", "Together these used 1.8 vCPU-hours."]}}